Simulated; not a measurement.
{"formula": "Cu6SnO8", "space_group": "Fm-3m", "property": "refractive index and optical absorption", "method": {"name": "r²SCAN by independent particles, moved to HSE06's gap, without excitons, local fields, phonons or spin–orbit coupling", "program": "dft", "known_error": "We have no test on magnets, and in our tests on 54 other crystals with direct gaps over 1.2 eV, it missed the refractive index measured below the gap by 3% on average."}, "notes": ["The onsets share the error of HSE06's gap. In our tests on nine magnetic oxides of copper, HSE06's gap was always wider than the measured one, by 1.4 eV on average.", "The remaining notes are on the crystal's structure and ground state.", "r²SCAN can choose the wrong magnetic order, or give one to a crystal that really has none."], "caution": "Some of these results are doubtful; see the notes after them.", "values": {"refractive_index_at_long_wavelengths": 2.3, "electronic_permittivity": 5.29, "refractive_index_at_589_nm": 2.53, "abbe_number": null, "onset_of_direct_absorption_at_1_per_μm_eV": 2.49, "onset_above_band_gap_eV": 0.0, "onset_of_direct_absorption_at_10_per_μm_eV": 2.86, "direct_absorption_at_589_nm_per_μm": 0, "efficiency_of_an_ideal_solar_cell_0.5_μm_thick_by_direct_absorption_percent": 12.5}, "structure": {"cell": {"a": 9.144}, "sites": [["Cu", "24d", 0, 0.25, 0.25], ["Sn", "4a", 0, 0, 0], ["O", "32f", 0.1394, 0.1394, 0.1394]], "relaxed_in": "r²SCAN", "starting_structure": "a calculated one from the Materials Project"}, "ground_state": {"method": "r²SCAN", "program": "dft", "energy_above_hull_meV_per_atom": 51, "magnetic_order": "antiferromagnetic"}, "notes_on_the_results": {"notes": ["Every transition is moved up by 1.97 eV, which makes the least direct gap 2.49 eV, as in HSE06. That is also its band gap.", "The transition across r²SCAN's least direct gap is weak: its Kane energy 2|p|²/m is 0.06 eV, as a mean over polarisations. No transition at that point up to 3.0 eV higher has a mean Kane energy of 1 eV.", "Some polarisation reaches 1 per μm at 2.49 eV, and at 2.63 eV all of them do, a spread of 0.14 eV.", "Up to 9 eV, the mean ε₂, smoothed, has peaks of 7.8 at 3.6 eV, 5.1 at 5.2 eV and 4.6 at 7.1 eV.", "The mean index rises by 0.3520 from 656 to 486 nm, for an Abbe number of 4.4, which doesn't count, since the crystal absorbs at or near those wavelengths.", "Sunlight (AM1.5G) offers 6.4 mA/cm² above the band gap of 2.49 eV, of which a film 500 nm thick on a mirror, with no reflection at its front, absorbs 6.2. With only the radiative loss of a perfect absorber with that gap, a film's efficiency would be 12.5%. That is as uncertain as the absorption near the edge.", "The shift exceeds the gap that it corrects, so the strength of the absorption near the edge is uncertain. Where that absorption is strong, the index is uncertain too, even at long wavelengths. In a magnet one shift for all transitions is crude, and those within an ion's own shell, which colour many such crystals, are missing. Its magnetic order, with its orbitals, has less symmetry than the given structure, and so adds to any difference between polarisations. Domains, or warmth, would average that part out.", "The order of its spins splits polarisations that the given structure makes alike, so the spread of the onsets is unsure, and the birefringence may owe something to that order.", "The remaining notes are on the crystal's structure and ground state.", "The crystal's relaxation began in space group R-3m with 15 atoms in the primitive cell, and ended within 0.03 Å of the higher symmetry of space group Fm-3m.", "In its magnetic order, a distortion shifts atoms by up to 0.08 Å, which is averaged out in the structure that is given.", "Without a U, the gap in r²SCAN of a compound with moments on an open d shell can be several times too narrow."]}, "run_times": {"this_property": ["HSE06 single point (30 atoms, 32 k-points, spin-polarised): 90 s on 16 vCPUs (AMD EPYC).", "r²SCAN single point with independent-particle optics, 2 runs (30 atoms, 256 k-points, spin-polarised): 93 s (1 k-point for the optics, 38 empty bands) and 30 min (85 empty bands) on 16 vCPUs (AMD EPYC).", "Together these used 8.9 vCPU-hours."]}}